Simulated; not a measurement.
{"title": "Diffusion of V through Ni₂Al₃, by Al vacancies", "series": ["Guests in Ni₂Al₃, on the Al site", "V in intermetallic compounds, on a host atom's site"], "method": "Plane-wave PAW DFT in our DFT code, in a neutral periodic cell of the ideal crystal, of fixed size, at 0 K, with no zero-point energy or spin–orbit coupling. The learned potential PET-MAD-S 1.6 proposed starting structures, and gives none of the values. r²SCAN relaxed them with quicker settings: a 2×2×2 k-mesh, a smearing of 0.2 eV, coarser grids, larger cores for a host's late metals, and plane waves that fade out around 390 eV. r²SCAN's energies are single points at those structures, on a 6×6×6 mesh (interpolated from a coarser one) with that cutoff at 510 eV and a search for lower electronic and magnetic states, and are extrapolated from a smearing of 0.1 eV to none. PBEsol, RPBE and optB86b-vdW gave single points on the coarse mesh, with spin only where r²SCAN has moments and with those structures stretched to each one's own lattice, and take r²SCAN's correction for the mesh.", "search": "The potential found 23 forms and tried 82 paths between them. r²SCAN then made 15 relaxations, screened the saddles that could matter by single points, and made 9 climbing-image elastic bands, from bent starts. No saddle's vibrations were calculated. The search allows one vacancy, within 5.2 Å of the guest, and at most one host atom on a wrong site, so it leaves out clusters of vacancies. This is diffusion through the perfect lattice, while in a real film grain boundaries are often much faster.", "definitions": "The migration barrier is the highest saddle of the lowest path found on which the guest can travel without end, over the defect's lowest form. The pair has to travel as a whole, so the vacancy must also get round the guest, or leave it and come back. A binding energy is positive where the two attract. The activation energies are the highest saddle over the lone guest on its site, with and without the cost of making the vacancy, and hold at low temperature while few guests are paired. But where a vacancy costs less than the binding energy, most guests on these sites are paired in equilibrium, so the one with equilibrium vacancies counts from the pair, and equals the migration barrier. Clusters aren't allowed for. A guest that prefers another sort of site has to pay that difference too. A removed host atom goes to a reservoir at either of two limits. Each is where the host meets that pure element (face-centred cubic Ni; face-centred cubic Al) or, if that comes first, where the other element's vacancies cost nothing. Each method has its own limits, which are named as in r²SCAN. These are outer bounds, which ignore antisites, the host's other compounds and any that the guest would form. A relaxation volume is by how much the defect would swell the crystal at a fixed shape (which the bulk modulus also assumes), and directions are on the conventional cell's three axes.", "known_errors": "Against measurements, the main method's activation energies with equilibrium vacancies, taken at a pure element's chemical potential or midway between the two and not at these records' narrower limits, were 51% off on average (2.25 eV, and at worst 101% too high, for Mo in MoSi₂) for 10 cases in TiC, ZrC, NbC, NiAl, MoSi₂, TiSi₂, CoSi₂ and TiN, and 9 were too high. That misses our mark for the values. The other functionals erred alike. The cell's size and the search's limits explain a part. The rest, which wasn't tested, is probably that real samples are off stoichiometry, and diffuse by clusters of defects or along boundaries. So diffusion in a real film may be many decades faster. The barrier wasn't checked apart from the other terms. In tests, a final mesh 1.6 times as dense moved 9 barriers by 0.01 eV on average (0.4% of their size, and 0.03 eV at most), and 21 vacancies' formation energies by 0.03 eV on average (1.4% of their size, and 0.13 eV at most). Cells of twice the size moved 14 barriers by 0.09 eV on average (3.0% of their size, and 0.39 eV at most), and 12 vacancies' formation energies by 0.07 eV on average (2.3% of their size, and 0.29 eV at most). VASP in our DFT code's place moved 7 barriers by 0.01 eV on average (0.3% of their size, and 0.02 eV at most), and 4 vacancies' formation energies by 0.01 eV on average (0.3% of their size, and 0.02 eV at most). The search can miss a lower path or form. Of 53 routes that a test searched again, twice as hard and with other potentials, 4 ended with a saddle or a resting form over 0.1 eV lower, and 2 with one that much higher, by up to 23% of the barrier. Binding energies are less sure in proportion. The denser mesh moved 7 of them by 0.03 eV on average (9% of their size, and 0.06 eV at most), and the larger cells moved 10 by 0.04 eV (10%, and 0.14 eV at most).", "doubts": ["Some of these results are doubtful; see the notes after them."], "host": {"name": "Ni₂Al₃", "structure": "Ni₂Al₃ type", "space_group": "P-3m1 (164)", "r²SCAN lattice constants, Å": [4.005, 4.005, 4.869], "r²SCAN bulk modulus, GPa": 145, "supercell": "90 sites, at least 11.96 Å from their images", "formation energy, eV per atom": {"r²SCAN": -0.64, "PBEsol": -0.62, "RPBE": -0.6, "optB86b-vdW": -0.62}, "r²SCAN mean Bader charges, e": {"Ni": -2.75, "Al": 1.83}, "r²SCAN chemical potentials, in eV from the pure elements'": {"Ni-rich": {"Ni": 0.0, "Al": -1.06}, "Al-rich": {"Ni": -1.6, "Al": 0.0}}}, "values": {"migration barrier, eV": {"r²SCAN": 0.76, "PBEsol": 0.8, "RPBE": 0.61, "optB86b-vdW": 0.74}, "vacancy's formation energy, eV": {"against pure Al": {"r²SCAN": 3.22, "PBEsol": 3.15, "RPBE": 2.77, "optB86b-vdW": 2.96}, "Ni-rich": {"r²SCAN": 2.15, "PBEsol": 2.12, "RPBE": 1.78, "optB86b-vdW": 1.93}, "Al-rich": {"r²SCAN": 3.22, "PBEsol": 3.15, "RPBE": 2.77, "optB86b-vdW": 2.96}}, "activation energy with equilibrium vacancies, eV": {"Ni-rich": {"r²SCAN": 2.83, "PBEsol": 2.74, "RPBE": 2.32, "optB86b-vdW": 2.53}, "Al-rich": {"r²SCAN": 3.89, "PBEsol": 3.77, "RPBE": 3.31, "optB86b-vdW": 3.56}}, "binding energy of the lowest pair, eV": {"r²SCAN": 0.08, "PBEsol": 0.18, "RPBE": 0.07, "optB86b-vdW": 0.14}, "activation energy at a fixed concentration of vacancies, eV": {"r²SCAN": 0.68, "PBEsol": 0.62, "RPBE": 0.54, "optB86b-vdW": 0.6}, "the path's highest hop that moves the guest": {"in which": "the guest moves 2.15 Å", "its top over the lowest pair, eV": {"r²SCAN": 0.51, "PBEsol": 0.8, "RPBE": 0.59, "optB86b-vdW": 0.74}}, "directions": "That barrier is for travel within the (0 0 1) plane or any equivalent. A vacancy that goes further than 5.2 Å from the guest wasn't tried, and might open more directions at that barrier.", "migration barrier in all three dimensions (an upper bound), eV": {"r²SCAN": 1.02, "PBEsol": 0.99, "RPBE": 0.89, "optB86b-vdW": 0.94}, "agreement": "r²SCAN, PBEsol, RPBE and optB86b-vdW put the migration barrier from 0.61 to 0.80 eV, a spread of 25% of r²SCAN's value."}, "rates": {"about": "Each is log₁₀ of a rate in s⁻¹, as ν exp(−E/kT) with that functional's energy. ν is 4.8 THz, the frequency in a sine-shaped well of the limiting hop's r²SCAN height, length and mass. That leaves out the entropy and the number of equivalent hops, which can add two or more decades, and an error of 0.1 eV is 0.75 decades at 400 °C.", "one pair's passages over the highest saddle": {"100 °C": {"r²SCAN": 2.5, "PBEsol": 1.9, "RPBE": 4.4, "optB86b-vdW": 2.7}, "400 °C": {"r²SCAN": 7.0, "PBEsol": 6.7, "RPBE": 8.1, "optB86b-vdW": 7.1}, "800 °C": {"r²SCAN": 9.1, "PBEsol": 8.9, "RPBE": 9.8, "optB86b-vdW": 9.2}}}, "the lowest form, in r²SCAN": {"form": "The guest is on a site of Al, 0.02 Å from its centre. Empty site: Al (3.9 Å from the guest).", "guest's nearest atoms' distances, Å": {"Ni": [2.37, 2.4, 2.4, 2.4, 2.4, 2.43], "Al": [2.83, 2.83, 2.88, 2.89, 2.89, 2.91]}, "guest's Bader charge, e": 1.05, "guest's Bader volume, Å³": 10.8, "guest's moment, μB": 0.99, "relaxation volume, Å³": -2.3, "atoms around the guest (x y z from it, Å)": "Ni -2.00 1.15 -0.56; Ni 1.99 1.14 -0.70; Ni 0.01 -2.29 -0.70; Ni 0.02 2.29 0.72; Ni -1.98 -1.16 0.72; Ni 2.01 -1.16 0.73; Al -0.14 2.21 -1.77; Al -1.98 -0.99 -1.77; Al 2.01 -1.16 -1.71; Al 0.01 -2.32 1.73; Al 2.01 1.15 1.73; Al -1.99 1.15 1.77"}, "the highest saddle, in r²SCAN": {"on a hop in which": "an atom of Al moves 2.4 Å", "that atom's nearest atoms' distances, Å": {"Ni": [2.23, 2.24]}, "guest's nearest atoms' distances, Å": {"Ni": [2.38, 2.42, 2.47, 2.52, 2.54], "Al": [2.76, 2.78, 2.84, 2.89, 2.96, 3.02]}, "guest's Bader charge, e": 1.03, "guest's Bader volume, Å³": 11.9, "guest's moment, μB": 1.26, "relaxation volume, Å³": -2.3, "guest's moment in the other methods, μB": {"PBEsol": 0.0, "RPBE": 0.76, "optB86b-vdW": 0.0}, "atoms around the guest (x y z from it, Å)": "Ni 0.14 -0.04 2.37; Ni -1.87 1.02 -1.15; Ni 0.12 -0.04 -2.47; Ni 0.10 -2.31 -1.00; Ni 2.06 1.10 -1.00; Al 0.13 -2.36 1.42; Al 2.12 1.11 1.42; Al 0.09 2.30 -1.68; Al -1.90 -1.24 -1.79; Al 2.11 -1.19 -1.69; Al -1.86 2.28 0.71"}, "path": {"about": "Energies here are r²SCAN's with the quicker settings, over form A, which is the lowest with the final ones. These hops can be repeated without end, and each round advances the guest by 2.0 Å along [0 1 0] on average.", "forms": {"A": {"energy, eV": 0.0, "form": "The guest is on a site of Al, 0.02 Å from its centre. Empty site: Al (3.9 Å from the guest)."}, "B": {"energy, eV": 0.0, "form": "The guest is on a site of Al, 0.29 Å from its centre. Empty site: Al (2.4 Å from the guest)."}, "C": {"energy, eV": 0.08, "form": "The guest is on a site of Al, 0.04 Å from its centre. Empty site: Al (4.0 Å from the guest)."}, "D": {"energy, eV": 0.15, "form": "The guest is on a site of Al, 0.03 Å from its centre. Empty site: Al (4.8 Å from the guest)."}}, "hops": [{"from": "B", "to": "C", "in which": "an atom of Al moves 2.4 Å", "top, eV": 0.75}, {"from": "C", "to": "D", "in which": "an atom of Al moves 2.35 Å", "top, eV": 0.72}, {"from": "D", "to": "C", "in which": "an atom of Al moves 2.35 Å", "top, eV": 0.72}, {"from": "C", "to": "B", "in which": "an atom of Al moves 2.4 Å", "top, eV": 0.75}, {"from": "B", "to": "B", "in which": "the guest moves 2.15 Å", "top, eV": 0.51}]}, "notes_on_the_results": {"doubts": ["A host atom's hop limits the path, and atoms can take wrong sites well under its top. Cycles with two host atoms on wrong sites weren't tried, so the barrier is an upper bound."]}, "run_times": ["r²SCAN relaxation of the perfect supercell, in our DFT code (90 atoms): 26 s on 16 vCPUs (AMD EPYC).", "r²SCAN single points at the full cutoff, on the fine mesh with a search for lower electronic states, and on the coarse mesh, in our DFT code, 11 runs (89 to 90 atoms): 23 to 34 s each on one H100.", "single points in PBEsol, RPBE, optB86b-vdW, in our DFT code, 4 runs (89 to 90 atoms): 9 to 136 s each on one H100.", "relaxations of a reference crystal or molecule in each functional, in our DFT code, 8 runs (1 to 5 atoms): 6 to 34 s each on 8 vCPUs (AMD EPYC, Intel Xeon).", "a search for forms and paths with the learned potential PET-MAD-S 1.6, which only proposes structures (89 atoms): 834 s on 8 vCPUs (AMD EPYC).", "a stretch of the search for the lowest path, which is many r²SCAN relaxations and elastic bands, in our DFT code (89 atoms): 272 s on one H100.", "a search for single sites' forms with the learned potential PET-MAD-S 1.6, which only proposes structures, 2 runs (89 to 90 atoms): 99 to 449 s each on 4 vCPUs (AMD EPYC).", "r²SCAN relaxations of one site, in our DFT code, 2 runs (89 to 90 atoms): 208 to 211 s each on 8 vCPUs (AMD EPYC, AMD EPYC 9755)."]}